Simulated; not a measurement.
{"subject": "Diffusion of one V adatom on Ta(100)", "series": ["Adatoms on Ta(100), in which the adatom changes", "V adatoms on metals' bcc (100) faces, in which the substrate's metal changes"], "substrate": "The cell has Ta₉₆ and one adatom, in 13.18 × 13.18 Å at 90°, and is 23.7 Å high. It was cut from the bcc crystal (a = 3.294 Å in r²SCAN+rVV10), and its lowest 32 atoms are held. The clean slab was relaxed in each semilocal method, also from one random shake, which found nothing lower by over 0.02 eV. No other reconstruction was tried, whatever the real face does.", "method": {"r²SCAN+rVV10": "Plane-wave PAW in the DFT code, with a cutoff of 450 eV (the middle of a smooth one), 3 × 3 k-points centred on Γ, Gaussian smearing of 0.15 eV extrapolated to zero, and a dipole correction. Spin is collinear, with a free moment. Each site and saddle is converged to 0.03 eV/Å on DFT's own forces, and each saddle's DFT curvature along its path is negative or nearly zero, unless a doubt says otherwise. Forces had an SCF tolerance of 1e-6 eV an atom, which is looser than the default. Each energy had the default, and the program's search for lower electronic states.", "PBEsol": "Converged in the same way at its own lattice constant (-0.4%), with a cutoff of 420 eV. Its points began at r²SCAN+rVV10's, and it had no search of its own for other sites or paths.", "RPBE": "Converged in the same way at its own lattice constant (+1.4%), with a cutoff of 420 eV. Its points began at r²SCAN+rVV10's, and it had no search of its own for other sites or paths.", "search": "The learned potential PET-OMat-S v1.0.0, corrected to this case's 15 r²SCAN+rVV10 points, proposed the structures. From 5 unlike places it found 2 sites and traced 2 paths between sites, and 2 exchanges with one surface atom, of which DFT followed the lowest if it came within about 0.6 eV of the hops. Every energy here is DFT's, but which sites a saddle joins, and the stability of each point in other directions, rest on that corrected potential. An exchange that DFT didn't follow can still end far below the adatom's lowest site.", "left_out": "The energies have no zero-point or thermal part, and no spin–orbit coupling. The cell is neutral, and the surface has no defects but those named."}, "known_errors": ["Against 87 measured barriers on flat faces, mostly of metals, r²SCAN+rVV10's median error is 26% (0.08 eV), more often too high than too low, which misses our mark of 20%. Between cases that share an adatom or a substrate and differ by over 0.1 eV, it has the right order in 169 of 186 pairs, with a mean error of 47% of the mean difference. The measurements have errors too, and those of different laboratories sometimes differ severalfold. On the 67 that all three have, the median errors are 25% in r²SCAN+rVV10, 26% in PBEsol and 19% in RPBE.", "Against 26 measured adsorption energies of metal atoms, nearly all on metals, r²SCAN+rVV10's median error is 26% (0.53 eV; always guessing the measured median gives 15%), and it binds too strongly in 21. That misses our mark of 10%.", "A harder search from other starts, begun on another potential, was made for 24 random cases of this sort. It changed none of 31 barriers by over 0.03 eV, and 2 more had a value in only one of the searches. Rearranged structures are only met by chance, and it met one over 0.1 eV below the usual search's lowest in 1 of those cases. In one its lowest site was 1.6 eV (20%) higher.", "In 15 random cases on flat metals, two more layers with a finer k-mesh and more vacuum changed barriers by a mean of 0.01 eV (2% of their mean size) and at most 0.03 eV, and adsorption energies by a mean of 0.04 eV (1% or less of their mean size) and at most 0.14 eV. In 1 case the larger cell gave no barrier. In one more the two cells' lowest sites were unlike structures, 2.8 eV apart.", "In 11 random cases on flat metals, a wider cell changed barriers by a mean of 0.01 eV (3% of their mean size) and at most 0.07 eV, and adsorption energies by a mean of 0.04 eV (1% of their mean size) and at most 0.11 eV. In one more the two cells' lowest sites were unlike structures, 1.1 eV apart."], "meanings": "An adsorption energy is from the clean slab and the free atom, and is negative where the atom binds. A barrier for hopping is the highest saddle on the lowest route that was found from the adatom's lowest site to a copy of it, less that site's energy. A structure counts as rearranged, and not as a site, if an atom of the slab has left its place, or if the adatom lies over 2 Å below where it would touch the slab from above (by covalent radii).", "energies_eV": {"barrier for hopping, in the easiest direction": {"r²SCAN+rVV10": 0.829, "PBEsol": 0.725, "RPBE": 0.782}, "adsorption energy": {"r²SCAN+rVV10": -4.405, "PBEsol": -5.3, "RPBE": -4.264}}, "agreement_between_methods": ["The barrier for hopping spans 0.104 eV among these 3 methods, or 13% of their mean size.", "The adsorption energy spans 1.036 eV among these 3 methods, or 22% of their mean size.", "They agree on the sign of each energy that more than one of them gives."], "rates_per_second": {"about": "At 25, 100, 250 and 400 °C, for crossing one copy of that saddle from the site that its barrier counts from, by transition-state theory with no tunnelling or recrossing. Every method takes r²SCAN+rVV10's prefactors, which treat the adatom alone, on a held slab, as a quantum harmonic oscillator. The prefactors haven't been checked against measurements, and an error of 0.1 eV in a barrier changes a rate 49-fold at 25 °C and 5.6-fold at 400 °C.", "hopping, in the easiest direction": {"prefactor": "5.7e12, 5.6e12, 5.5e12, 5.5e12 (from vibrations of 4.8, 4.8 and 5.7 THz at the site, and 4.3 and 5.5 THz across the saddle)", "r²SCAN+rVV10": "5.5e-2, 3.6e1, 5.7e4, 3.4e6", "PBEsol": "3.2e0, 9.0e2, 5.8e5, 2.1e7", "RPBE": "3.4e-1, 1.5e2, 1.6e5, 7.7e6", "fastest_over_slowest": "57, 25, 10, 6"}}, "routes_in_r²SCAN+rVV10": {"barrier for hopping, in the easiest direction": "Routes of this height span the whole plane. On the corrected potential one of them has 2 moves, of 1.7 and 1.7 Å, and advances by (0.0, 3.3) Å."}, "sites_and_saddles_in_r²SCAN+rVV10": {"lowest site": {"place": "a fourfold hollow", "nearest_neighbours_A": "4 Ta at 2.65, 1 Ta at 3.07", "height_over_the_clean_slab's_outermost_atom_A": 1.54, "most_displaced_atom_of_the_slab": "Ta, by 0.14 Å", "adatom's_Bader_charge_e": -0.1, "adatom's_Hirshfeld_moment_muB": 2.16, "cell's_moment_muB": 3.03, "change_in_the_work_function_eV": -0.15, "atoms_around_the_adatom_A": "V 0.00 0.00 0.00; Ta -1.57 -1.57 -1.45; Ta 1.57 -1.57 -1.45; Ta -1.57 1.57 -1.45; Ta 1.57 1.57 -1.45; Ta 0.00 0.00 -3.07"}, "saddle of the hop": {"energy_over_the_lowest_site_eV": 0.829, "place": "0.8 Å from a fourfold hollow", "nearest_neighbours_A": "2 Ta at 2.46, 1 Ta at 2.70", "height_over_the_clean_slab's_outermost_atom_A": 1.15, "most_displaced_atom_of_the_slab": "Ta, by 0.47 Å", "adatom's_Bader_charge_e": 0.04, "adatom's_Hirshfeld_moment_muB": 1.97, "cell's_moment_muB": 1.89, "change_in_the_work_function_eV": 0.06, "adatom's_rough_share_of_the_motion_along_the_path": 0.84, "atoms_around_the_adatom_A": "V 0.00 0.00 0.00; Ta 2.09 -0.80 -1.01; Ta -2.09 -0.80 -1.01; Ta 0.00 0.70 -2.60; Ta 1.61 2.28 -1.08; Ta -1.61 2.28 -1.08; Ta 0.00 -2.39 -2.42"}, "other site 1": {"energy_over_the_lowest_site_eV": 0.709, "place": "a bridge", "nearest_neighbours_A": "2 Ta at 2.30", "height_over_the_clean_slab's_outermost_atom_A": 1.04, "most_displaced_atom_of_the_slab": "Ta, by 0.50 Å", "adatom's_Bader_charge_e": 0.08, "adatom's_Hirshfeld_moment_muB": 1.49, "cell's_moment_muB": 1.56, "change_in_the_work_function_eV": 0.09, "atoms_around_the_adatom_A": "V 0.00 0.00 0.00; Ta 2.12 0.00 -0.88; Ta -2.12 0.00 -0.88; Ta 0.00 1.55 -2.40; Ta 0.00 -1.55 -2.40; Ta -1.65 3.16 -1.00; Ta 1.65 3.16 -1.00; Ta 1.65 -3.17 -1.01; Ta -1.65 -3.17 -1.01"}}, "clean_surface": {"work_function_eV": {"r²SCAN+rVV10": 3.9, "PBEsol": 3.87, "RPBE": 3.62}, "top_layer's_d_band_centre_from_the_Fermi_level_eV": {"r²SCAN+rVV10": {"Ta": 0.92}}}, "free_atom": {"moment_muB": {"r²SCAN+rVV10": 5.0, "PBEsol": 5.0, "RPBE": 5.0}, "has_fractional_occupations_in": ["PBEsol"], "note": "Each is that method's lowest state, while the real atom has 3 unpaired electrons (by ASE's table)."}, "notes_on_the_results": {"doubts": ["The methods give the adatom unlike spins at its lowest site, with 2.2 μB in r²SCAN+rVV10, 1.0 μB in PBEsol and 1.5 μB in RPBE."]}, "run_times": ["r²SCAN+rVV10 relaxation of a bulk metal in the DFT code (1 atoms): 12 s on 8 vCPUs (AMD EPYC).", "r²SCAN+rVV10 relaxation of a clean slab (96 atoms): 1,426 s on 16 vCPUs (AMD EPYC).", "search for sites and paths on the learned potential PET-OMat-S v1.0.0 (97 atoms): 98 s on 8 vCPUs (Intel Xeon).", "r²SCAN+rVV10 single points that steer the search in the DFT code, 3 runs (97 atoms): 18 to 33 s each on one H100.", "search for sites and paths on the learned potential PET-OMat-S v1.0.0, corrected to the DFT points so far, 2 runs (97 atoms): 99 to 120 s each on 8 vCPUs (Intel Xeon).", "r²SCAN+rVV10 points that settle a minimum, and its search for lower states, in the DFT code, 2 runs (97 atoms): 71 to 76 s each on one H100.", "r²SCAN+rVV10 points that settle a saddle, and its search for lower states, in the DFT code (97 atoms): 104 s on one H100.", "r²SCAN+rVV10 single point of a clean slab, with the search for lower states, in the DFT code (96 atoms): 3,203 s on 16 vCPUs (AMD EPYC).", "r²SCAN+rVV10 states of a free atom in the DFT code (1 atoms): 68 s on 8 vCPUs (AMD EPYC).", "r²SCAN+rVV10 single points for the adatom's vibrations in the DFT code, 2 runs (97 atoms): 69 to 75 s each on one H100.", "PBEsol relaxation of a bulk metal in the DFT code (1 atoms): 8 s on 8 vCPUs (AMD EPYC).", "PBEsol relaxation of a clean slab, 2 runs (96 atoms): 50 to 502 s each on 16 vCPUs (AMD EPYC).", "PBEsol single point of a clean slab, with the search for lower states, in the DFT code (96 atoms): 601 s on 16 vCPUs (AMD EPYC).", "PBEsol states of a free atom in the DFT code (1 atoms): 22 s on 8 vCPUs (AMD EPYC).", "PBEsol points that settle a minimum, and its search for lower states, in the DFT code (97 atoms): 44 s on one H100.", "PBEsol points that settle a saddle, and its search for lower states, in the DFT code (97 atoms): 106 s on one H100.", "RPBE relaxation of a bulk metal in the DFT code (1 atoms): 9 s on 8 vCPUs (AMD EPYC).", "RPBE relaxation of a clean slab, 2 runs (96 atoms): 108 to 612 s each on 16 vCPUs (AMD EPYC, Intel Xeon).", "RPBE single point of a clean slab, with the search for lower states, in the DFT code (96 atoms): 774 s on 16 vCPUs (Intel Xeon).", "RPBE states of a free atom in the DFT code (1 atoms): 31 s on 8 vCPUs (AMD EPYC).", "RPBE points that settle a minimum, and its search for lower states, in the DFT code (97 atoms): 49 s on one H100.", "RPBE points that settle a saddle, and its search for lower states, in the DFT code (97 atoms): 102 s on one H100."]}